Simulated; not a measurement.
{"property": "binding energies and charge levels of a defect pair", "host": "cubic BN", "formula": "BN", "space_group": "F-43m", "defect": "S on a site of N next to a vacancy of N", "symbol": "S_N–v_N", "method": "The defects' values and the gaps are calculated by DFT, and not measured. The main ones are the hybrid HSE06's, with PBE0's and r²SCAN's beside them where those were obtained. The program is the DFT code, a plane-wave PAW code, at 420 eV, with one mean-value k-point in each supercell. In every functional the cell is held at r²SCAN's lattice, and the host's sites and the distances between them are r²SCAN's. At each charge r²SCAN relaxed many starts in the small cell (sites, bonds made or broken, spins and random moves), and the best of those in the main cell. HSE06 then relaxed the best few at the charges that might be stable, with further starts where a carrier might settle on one atom. PBE0, whose gap is wider, relaxed HSE06's lowest states again. Charged cells have Kumagai and Oba's correction (Phys. Rev. B 89, 195205), by our own code, with the static permittivity. Band edges are the perfect crystal's in the same functional, a hybrid's from a coarse mesh plus r²SCAN's change to a fine one, and they aren't shifted to the measured gap. As a check of the size, r²SCAN's lowest structures were relaxed again in the large cell. There is no spin–orbit coupling, dispersion term or vibrational energy. Each run's spin is collinear and fixed. Open shells with no net spin were tried only on dangling bonds in a covalent crystal, or where some moments had turned over by themselves. Holes on separate anions were mostly tried only with parallel spins, so their net spin is undecided.", "known_error": "Against 60 measured levels of pairs, most of them in Si and none a deep one in an oxide, this method's HSE06 missed by 0.09 eV on average and by at most 0.42, so close levels or spins may be in the wrong order, and 14 of the 60 came out metastable or at or beyond a band's edge. Against 18 measured binding energies HSE06 missed by 0.21 eV on average and by at most 0.74, nearly always binding too strongly. Other functionals' values weren't checked against measurements. Levels in wide-gap oxides and nitrides are probably less sure, since they move with the share of exact exchange. The large cell moved about 95% of r²SCAN's levels and bindings by 0.09 eV or less, though it tends to move a layered host's further. Searching 61 defects again, with three times the random moves, found a lower state in HSE06 for 5 of them, by 0.2 to 0.5 eV, and at 7 of 183 stable charges.", "definitions": "The two parts are nearest neighbours of their kinds of site, and an interstitial lies beside its partner or on an atom beside it. A binding energy is the separate parts' energy less the pair's, so it's positive where they attract. At a fixed charge the parts share it in the cheapest way that their counted states allow, which may leave a hole (h⁺) or an electron (e⁻) to the crystal. At a given Fermi level each has its own stable charge, and electrons come and go at that level. A neutral defect is the lowest of its neutral state and its charged ones with their carriers given to the crystal, at the band's edge or self-trapped. Each charge has the lowest sites, shape and spin that were found for it, so a level may join states on unlike sites. Levels are thermodynamic. Stable charges, structures and unlabelled values are HSE06's. A level at or just beyond an edge is of a localised state, and may lie inside the real gap, above all where HSE06's is too narrow. Another functional's values are for the same charges, from its own valence band, and may lie outside its own gap. They're left out where no such state was obtained in it, or its lowest isn't counted. A state isn't counted if a carrier has over 30% of its weight spread on the far half of the atoms, so shallow, hydrogen-like levels are missing, and such a donor or acceptor shows as charged across the gap. Nor is one in which the host breaks down at an extreme charge, by joining its anions with more holes than the parts bring or by further atoms leaving their sites, though most that have a milder charge's shape do count, as do most pairs with v_O at +2. Such states weren't searched in full. A state's energy is its cell's less the perfect cell's, with its electrons exchanged at the valence band's top and no reservoir for its atoms. Its nearest atoms are in Å from its middle. An atom's moment is the spin in its share of the cell, which can be a neighbour's dangling bond's. A small v is a vacancy.", "notes_with_values_in_HSE06_unless_they_name_another_method": ["Some of these results are doubtful; see the notes after them."], "band_gap_eV": {"HSE06": 5.79, "PBE0": 6.56, "r2SCAN": 5.0}, "binding_energies": {"at_fixed_charge": [{"reaction": "S_N(+1) + v_N(+1) → S_N–v_N(+2)", "binding_eV": {"HSE06": -0.21, "PBE0": -0.21, "r2SCAN": -0.19, "r2SCAN_in_the_large_cell": -0.2}}, {"reaction": "S_N(+1) + v_N(0) → S_N–v_N(+1)", "binding_eV": {"HSE06": 1.15, "PBE0": 1.15, "r2SCAN": 1.14, "r2SCAN_in_the_large_cell": 1.13}}, {"reaction": "S_N(+1) + v_N(-1) → S_N–v_N(0)", "binding_eV": {"HSE06": 2.29, "PBE0": 2.29, "r2SCAN": 2.25, "r2SCAN_in_the_large_cell": 2.22}}, {"reaction": "S_N(+1) + v_N(-1) + 2 e⁻ → S_N–v_N(-2)", "binding_eV": {"HSE06": 3.75}}], "by_fermi_level_in_HSE06": [{"fermi_level": "the valence band's top", "reaction": "S_N(+1) + v_N(+3) + 2 e⁻ → S_N–v_N(+2)", "binding_eV": {"HSE06": -1.34}}, {"fermi_level": "mid-gap", "reaction": "S_N(+1) + v_N(+1) → S_N–v_N(+2)", "binding_eV": {"HSE06": -0.21}}, {"fermi_level": "the conduction band's bottom", "reaction": "S_N(+1) + v_N(-1) + 2 e⁻ → S_N–v_N(-2)", "doubt": "Undecided, since in HSE06 it would move by +1.7 eV with the rearranged states that aren't counted.", "binding_eV": {"HSE06": 3.75}}], "between_neutral_defects_in_HSE06": {"binding_eV": {"HSE06": 3.37}, "with_their_carriers_in_the_crystal": ["S_N(+1)"]}}, "stable_charges_in_HSE06": [2, 1, 0, -2], "charge_transition_levels": [{"transition": "(+2/+1)", "above_valence_band_eV": {"HSE06": 3.29, "PBE0": 3.67, "r2SCAN": 2.65, "r2SCAN_in_the_large_cell": 2.64}, "below_conduction_band_in_HSE06_eV": 2.5}, {"transition": "(+1/0)", "above_valence_band_eV": {"HSE06": 3.58, "PBE0": 3.95, "r2SCAN": 3.08, "r2SCAN_in_the_large_cell": 3.07}, "below_conduction_band_in_HSE06_eV": 2.22}, {"transition": "(0/-2)", "above_valence_band_eV": {"HSE06": 5.06, "PBE0": 5.44, "r2SCAN": 4.4, "r2SCAN_in_the_large_cell": 4.4}, "below_conduction_band_in_HSE06_eV": 0.73}], "levels_of_metastable_charges_between": [{"transition": "(0/-1)", "above_valence_band_eV": {"HSE06": 5.79, "r2SCAN": 5.06}, "below_conduction_band_in_HSE06_eV": 0.0}, {"transition": "(-1/-2)", "above_valence_band_eV": {"HSE06": 4.33, "r2SCAN": 3.75}, "below_conduction_band_in_HSE06_eV": 1.46}], "levels_at_or_just_beyond_an_edge_in_HSE06": [{"transition": "(+3/+2)", "above_valence_band_eV": {"HSE06": -0.22, "r2SCAN": -0.73}, "below_conduction_band_in_HSE06_eV": 6.02}], "parts_alone": {"S_N": {"stable_charges_in_HSE06": [1], "charge_transition_levels": [], "levels_at_or_just_beyond_an_edge_in_HSE06": [{"transition": "(+1/-1)", "above_valence_band_eV": {"HSE06": 5.89, "PBE0": 6.27, "r2SCAN": 5.27, "r2SCAN_in_the_large_cell": 5.28}, "below_conduction_band_in_HSE06_eV": -0.09, "below_conduction_band_in_PBE0_eV": 0.29}]}, "v_N": {"stable_charges_in_HSE06": [3, 2, 1, 0, -1], "charge_transition_levels": [{"transition": "(+3/+2)", "above_valence_band_eV": {"HSE06": 0.49, "PBE0": 0.87, "r2SCAN": -0.15, "r2SCAN_in_the_large_cell": -0.16}, "below_conduction_band_in_HSE06_eV": 5.31}, {"transition": "(+2/+1)", "above_valence_band_eV": {"HSE06": 0.64, "PBE0": 1.02, "r2SCAN": 0.11, "r2SCAN_in_the_large_cell": 0.1}, "below_conduction_band_in_HSE06_eV": 5.15}, {"transition": "(+1/0)", "above_valence_band_eV": {"HSE06": 4.66, "PBE0": 5.03, "r2SCAN": 3.99, "r2SCAN_in_the_large_cell": 3.98}, "below_conduction_band_in_HSE06_eV": 1.14}, {"transition": "(0/-1)", "above_valence_band_eV": {"HSE06": 4.71, "PBE0": 5.09, "r2SCAN": 4.18, "r2SCAN_in_the_large_cell": 4.16}, "below_conduction_band_in_HSE06_eV": 1.08}], "levels_at_or_just_beyond_an_edge_in_HSE06": [{"transition": "(-1/-3)", "above_valence_band_eV": {"HSE06": 5.92, "PBE0": 6.3, "r2SCAN": 5.24}, "below_conduction_band_in_HSE06_eV": -0.13, "below_conduction_band_in_PBE0_eV": 0.26}]}}, "states": [{"method": "HSE06", "charge": 4, "stable_for_fermi_levels_eV": null, "net_spin_μB": 0, "structure": "One S lies on a 4-fold site of N, with 4 B at 1.74 to 1.86 Å. A 4-fold site of N is empty, 2.50 Å from the S.", "energy_eV": {"HSE06": -127.544}, "of_which_Kumagai_Oba_correction_eV": 3.889}, {"method": "HSE06", "charge": 3, "stable_for_fermi_levels_eV": null, "net_spin_μB": 1, "structure": "One S lies on a 4-fold site of N, with 4 B at 1.76 to 1.83 Å. A 4-fold site of N is empty, 2.49 Å from the S. Its largest moments, in μB, are 0.33 on B, 0.14 on B, 0.10 on B and 0.10 on B.", "energy_eV": {"HSE06": -127.921}, "of_which_Kumagai_Oba_correction_eV": 2.201}, {"method": "HSE06", "charge": 2, "stable_for_fermi_levels_eV": [0.0, 3.29], "net_spin_μB": 0, "structure": "One S lies on a 4-fold site of N, with 4 B at 1.79 to 1.82 Å. A 4-fold site of N is empty, 2.46 Å from the S.", "energy_eV": {"HSE06": -128.144}, "of_which_Kumagai_Oba_correction_eV": 1.0, "nearest_atoms": ["S -0.87 0.87 0.00", "B 0.16 -0.16 1.04", "B 1.80 -1.80 0.98", "B -0.16 -1.90 -1.02", "B 1.90 0.16 -1.02", "B -1.96 -0.10 -1.03", "B 0.10 1.96 -1.03", "B -1.94 1.94 1.02"]}, {"method": "HSE06", "charge": 1, "stable_for_fermi_levels_eV": [3.29, 3.58], "net_spin_μB": 1, "structure": "One S lies on a 4-fold site of N, with 4 B at 1.79 to 1.87 Å. A 4-fold site of N is empty, 2.40 Å from the S. Of the host's other atoms, these have drawn together: B–B from 2.55 to 2.00 Å. Its largest moments, in μB, are 0.26 on B, 0.23 on B, 0.12 on B and 0.10 on B.", "energy_eV": {"HSE06": -124.849}, "of_which_Kumagai_Oba_correction_eV": 0.263, "nearest_atoms": ["S -0.85 0.85 0.01", "B 0.24 -0.24 1.08", "B 1.66 -1.66 1.01", "B 1.80 0.11 -1.04", "B -0.11 -1.80 -1.04", "B -1.97 -0.08 -1.04", "B 0.08 1.97 -1.04", "B -1.94 1.94 1.01"]}, {"method": "HSE06", "charge": 0, "stable_for_fermi_levels_eV": [3.58, 5.06], "net_spin_μB": 0, "structure": "One S lies on a 4-fold site of N, with 4 B at 1.80 to 1.93 Å. A 4-fold site of N is empty, 2.36 Å from the S. Of the host's other atoms, these have drawn together: B–B from 2.55 to 1.85 Å.", "energy_eV": {"HSE06": -121.273}, "of_which_Kumagai_Oba_correction_eV": 0, "nearest_atoms": ["S -0.83 0.83 0.02", "B 0.27 -0.27 1.16", "B 1.57 -1.57 1.08", "B 0.06 -1.60 -1.07", "B 1.61 -0.06 -1.07", "B 0.06 1.97 -1.05", "B -1.97 -0.06 -1.05", "B -1.94 1.94 0.99"]}, {"method": "HSE06", "charge": -1, "stable_for_fermi_levels_eV": null, "net_spin_μB": 1, "structure": "One S lies on a 4-fold site of N, with 4 B at 1.78 to 2.02 Å. A 4-fold site of N is empty, 2.41 Å from the S. Of the host's other atoms, these have drawn together: B–B from 2.55 to 1.78 Å and B–B from 2.55 to 1.83 Å. Of the host's other atoms, these have drawn apart: N–B from 1.56 to 2.22 Å. Its largest moments, in μB, are 0.28 on B and 0.18 on B.", "energy_eV": {"HSE06": -115.479}, "of_which_Kumagai_Oba_correction_eV": 0.224}, {"method": "HSE06", "charge": -2, "stable_for_fermi_levels_eV": [5.06, 5.79], "net_spin_μB": 0, "structure": "One S lies on a 4-fold site of N, with 4 B at 1.79 to 1.90 Å. Of the host's other atoms, these have drawn together: B–B from 2.55 to 1.79 Å and B–N from 2.55 to 1.68 Å. Of the host's other atoms, these have drawn apart: B–B from 1.56 to 2.40 Å and B–N from 1.56 to 2.38 Å.", "energy_eV": {"HSE06": -111.148}, "of_which_Kumagai_Oba_correction_eV": 0.999, "nearest_atoms": ["S 0.00 0.00 0.00", "B -1.06 1.16 0.86", "B -1.09 -0.83 -1.20", "B 0.95 1.14 -1.13", "B 0.47 -1.60 0.92", "B 0.46 -1.92 2.51"]}], "search": {"charges_tried": [-4, -3, -2, -1, 0, 1, 2, 3, 4, 5, 6], "r2SCAN_relaxations_in_the_small_cell": 400, "r2SCAN_relaxations_in_the_main_cell": 46, "HSE06_relaxations": 12}, "host_crystal": {"lattice": "relaxed in r²SCAN", "primitive_cell_Å": ["1.8048 -1.8048 0.0000", "-1.8048 0.0000 -1.8048", "1.8048 1.8048 0.0000"], "atoms_Å": ["B 0.0000 0.0000 0.0000", "N 0.9024 -0.9024 -0.9024"], "static_permittivity_in_r2SCAN_xx_yy_zz": [6.9, 6.9, 6.9], "supercells": {"small": {"atoms": 96, "nearest_image_Å": 8.8}, "main": {"atoms": 216, "nearest_image_Å": 10.8, "matrix": [[-3, 0, 3], [-3, 0, -3], [-3, -6, -3]], "k_point": [0.23, -0.23, -0.25]}, "large": {"atoms": 512, "nearest_image_Å": 14.4}}}, "notes_on_the_results": {"notes_with_values_in_HSE06_unless_they_name_another_method": ["S_N–v_N(0) is metastable: in r²SCAN the same atoms are 0.32 eV lower as another defect, which isn't counted and wasn't itself searched. There: One B lies 0.69 Å from a 4-fold site of N, with 2 B at 1.69 to 1.83 Å, 1 N at 1.83 Å and 1 S at 1.87 Å. One S lies on a 4-fold site of N, with 4 B at 1.79 to 1.88 Å. A 4-fold site of B is empty, 1.02 Å from the B and 1.31 Å from the S. Those two atoms are 1.87 Å apart.", "S_N–v_N(-2) is metastable: in r²SCAN the same atoms are 3.98 eV lower as another defect, which isn't counted and wasn't itself searched. There: One B lies on a 4-fold site of N, with 3 B at 1.61 to 1.64 Å and 1 S at 2.07 Å. One S lies 0.41 Å from a 4-fold site of N, with 4 B at 1.82 to 2.07 Å. A 4-fold site of B is empty, 1.53 Å from the B and 1.19 Å from the S. Those two atoms are 2.07 Å apart.", "S_N–v_N(-2) has no site that counts as empty, since an atom has moved to within 1 Å of the vacancy's.", "In HSE06, for Fermi levels from 3.17 to 5.79 eV, the atoms of S_N–v_N are lowest at the charge -1, by up to 2.43 eV, with an atom on or near another's site. That is taken as another defect and isn't counted, so the charges that are given as stable there are only metastable. There: One B lies on a 4-fold site of N, with 3 B at 1.66 to 1.78 Å and 1 S at 1.94 Å. One S lies 0.39 Å from a 4-fold site of N, with 4 B at 1.83 to 1.94 Å. A 4-fold site of B is empty, 1.39 Å from the B and 1.20 Å from the S. Those two atoms are 1.94 Å apart. Its largest moments, in μB, are 0.30 on B and 0.18 on B.", "In r²SCAN, at some Fermi levels, the atoms of S_N–v_N are lower as another defect of charge -2, which isn't counted. There: One B lies on a 4-fold site of N, with 3 B at 1.61 to 1.64 Å and 1 S at 2.07 Å. One S lies 0.41 Å from a 4-fold site of N, with 4 B at 1.82 to 2.07 Å. A 4-fold site of B is empty, 1.53 Å from the B and 1.19 Å from the S. Those two atoms are 2.07 Å apart.", "No state of S_N–v_N(-3) was found, as each relaxation that ended had changed it into other defects or distorted the whole cell.", "v_N(-3) is metastable: in r²SCAN the same atoms are 3.29 eV lower as another defect, which isn't counted and wasn't itself searched. There: One B lies on a 4-fold site of N, with 3 B at 1.60 Å. A 4-fold site of B is empty, 1.56 Å from the B.", "v_N(-3) has no site that counts as empty, since an atom has moved to within 1 Å of the vacancy's.", "In r²SCAN, at some Fermi levels, the atoms of v_N are lower as another defect of charge -3, which isn't counted. There: One B lies on a 4-fold site of N, with 3 B at 1.60 Å. A 4-fold site of B is empty, 1.56 Å from the B."]}, "run_times": ["search of many r²SCAN relaxations, four at a time, in the small cell, 16 runs (95 to 96 atoms): 172 to 1,213 s each on 16 vCPUs (AMD EPYC, Intel Xeon).", "r²SCAN relaxation, in the main cell, 48 runs: 24 to 181 s each on 8 vCPUs (AMD EPYC, Intel Xeon).", "HSE06 band edges, in the primitive cell (2 atoms): 5 s on 32 vCPUs (AMD EPYC).", "r²SCAN band edges, in the primitive cell, 2 runs (2 atoms): 6 to 28 s each on 32 vCPUs (AMD EPYC).", "HSE06 relaxation, in the main cell, 13 runs: 4 to 16 s each on one H100.", "r²SCAN relaxation, in the large cell, 6 runs: 4 to 8 s each on one H100.", "PBE0 relaxation, in the main cell, 6 runs: 4 to 6 s each on one H100.", "PBE0 band edges, in the primitive cell (2 atoms): 5 s on 32 vCPUs (AMD EPYC)."]}